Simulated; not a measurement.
{"material": "amorphous SiO₂/largely crystalline HfO₂ with an oxide layer of 75% Sn and 25% Ag", "family": "dipole layers between amorphous silica and largely crystalline hafnia", "design": {"dopant": "Sn", "codopant": "Ag", "share": 25}, "added_cations_1e14_per_cm2": {"Ag": 1.81, "Sn": 5.44}, "method": "Learned potentials made this structure. NEP89 quenched the two films, and PET-MAD relaxed them, and then, with every mass set to 25 u, melted the middle of the stack at 5000 K, held it at 3200 K for 4.5 ps, cooled it to 1400 K in 9 ps and then to 100 K, and relaxed it. r²SCAN at 500 eV (PAW, Γ point, dipole correction) then relaxed it for up to 12 steps, towards 0.12 eV/Å. Atoms tagged 0 stayed where the potentials put them, and those tagged 2 moved as one body. The undoped stacks' and crystalline oxides' values were calculated beforehand in the DFT code, with the same PAW files. A threshold shift is the vacuum step of a blank, which is the same stack with a layer of HfO₂, less this stack's.", "check_against_measurements": "This method missed its check: for six elements, differences between mean shifts were 0.32 V off, where 0.25 was allowed and predicting no change gives 0.44. That supports a large change's direction, and not its size. The other quantities are unchecked. No measured shift was compared for Ag. No measured shift was compared for Sn.", "limits": "There is no silicon channel, gate metal or fixed charge, and the layer was put at the interface by hand. The potentials have no explicit long-range electrostatics. PET-MAD's energies favour large dipoles more than r²SCAN's do, so it probably exaggerates differences between layers. The slab's free faces can set its gap. The melt's height is fixed by an assumed volume for each oxide, which the added thickness mostly repeats.", "note": "This is one small glass. Its step scatters from glass to glass by 0.6 to 1.2 V, depending on the layer, so only the mean of many is a prediction. A state's shares are as the DFT code divides it among the atoms, and another division would give other shares.", "zero_of_the_shifts": "The blank only adds HfO₂ to HfO₂, which should shift nothing, yet its vacuum step lies 0.26 ± 0.05 V from that of the stack with no layer, for an unknown cause. So the zero of these shifts is unsure by about that much, and those from the blank were mostly more negative than the measured ones. This layer's mean shift is negative from the blank and positive from the stack with no layer, so the calculation doesn't show which way it moves a threshold.", "threshold_shift_of_all_cells_V": {"mean": -0.268, "standard_error": 0.071, "cells": 116, "mean_from_the_stack_with_no_layer": 0.018}, "r2SCAN": {"vacuum_step_hafnia_less_silica_eV": -0.61, "slab_gap_eV": 2.598, "highest_filled_state_shares": {"O": 0.95, "Si": 0.0, "Hf": 0.05, "Sn": 0.0, "Ag": 0.0}, "lowest_empty_state_shares": {"O": 0.57, "Si": 0.05, "Hf": 0.02, "Sn": 0.28, "Ag": 0.08}, "threshold_shift_V": -1.296, "largest_force_left_eV_per_angstrom": 0.051, "dopants": {"Ag": {"effective_coordination_number": 3.43, "oxygen_bond_angstrom": 2.412, "share_of_its_oxygens_on_Si": 0.86, "share_of_its_oxygens_on_Hf": 0.0}, "Sn": {"effective_coordination_number": 4.73, "oxygen_bond_angstrom": 2.007, "share_of_its_oxygens_on_Si": 0.56, "share_of_its_oxygens_on_Hf": 0.36}}, "Si_O_Si_bridges": 40, "oxygens_on_one_Si": 16, "O_O_bonds": 0}, "structure_from_the_learned_potentials": {"cell_angstrom": [10.5, 10.5, 29.0], "elements": "O O O O O Si O Si O O O O Si O Si O Si O Si O O O O Si O Si Si Si O Si O O O Si O Si Si O Si Si O O Si O O Si O Si O O O O O O O Si Si O O O O Si O O O O O O Si O O Si O Hf O O O O Hf Hf O O Hf O O Hf O O Hf O Hf O O O O O Hf O Hf O O O O O O O Hf O O O Hf Hf Hf O O Hf O Hf Hf O O O Hf Hf Hf O O O O O O Hf Hf Hf O O Hf O O O O O O Hf Sn O O O O O O O O O Ag Sn Sn Sn Ag Sn O O O Sn O", "tags": "000101110101011001100000000101101110000000101101110011000101111110111101122221211211221121212222121122221221211221121212221111222112111211111212111111111111111111111", "positions_angstrom": [[1.98, 3.914, 7.834], [7.871, 2.614, 7.951], [5.545, 5.747, 6.455], [5.149, 8.077, 10.202], [4.013, 0.08, 5.875], [2.478, 2.189, 11.277], [3.367, 5.121, 10.22], [1.956, 5.089, 11.015], [9.98, 6.447, 5.074], [7.565, 2.554, 14.775], [4.756, 4.007, 8.223], [5.272, 10.279, 11.716], [0.583, 4.335, 8.563], [7.211, 9.617, 9.669], [4.355, 9.025, 11.243], [0.914, 9.46, 8.813], [7.845, 2.907, 6.336], [1.745, 3.592, 11.655], [2.132, 10.462, 9.439], [8.814, 4.104, 5.815], [8.344, 1.584, 5.501], [6.611, 7.559, 8.132], [1.002, 4.284, 5.42], [5.262, 9.753, 6.491], [1.362, 9.98, 6.299], [8.335, 0.04, 6.023], [10.143, 5.045, 5.914], [2.504, 8.959, 15.329], [5.351, 8.254, 5.868], [8.088, 5.506, 13.714], [6.884, 8.807, 14.587], [2.798, 0.661, 8.127], [8.312, 3.738, 10.345], [8.308, 8.65, 13.816], [2.771, 1.494, 12.736], [9.176, 7.733, 5.712], [5.084, 4.227, 6.654], [10.095, 8.07, 7.009], [2.203, 3.553, 6.245], [0.196, 9.522, 7.364], [6.27, 3.27, 6.086], [4.989, 9.603, 8.078], [9.107, 3.007, 14.507], [9.394, 0.018, 7.278], [8.69, 1.182, 10.161], [4.406, 3.958, 9.789], [2.123, 1.965, 5.94], [2.905, 7.029, 13.163], [8.248, 9.536, 12.395], [9.331, 4.402, 13.667], [6.756, 10.362, 6.362], [8.835, 9.25, 5.094], [3.95, 7.996, 12.397], [9.441, 3.454, 16.057], [10.26, 2.956, 8.736], [2.582, 0.539, 6.528], [6.294, 7.138, 6.585], [3.038, 9.562, 10.406], [7.734, 7.048, 5.904], [5.771, 4.219, 10.545], [6.788, 2.238, 11.964], [7.06, 3.765, 11.377], [7.164, 4.913, 12.499], [1.908, 6.276, 12.094], [1.563, 1.16, 10.392], [10.331, 5.324, 7.516], [3.788, 2.541, 10.372], [0.786, 5.214, 9.901], [8.78, 2.557, 9.314], [1.699, 10.408, 15.28], [3.7, 4.014, 5.837], [6.017, 8.744, 9.038], [9.527, 9.211, 14.73], [1.819, 7.36, 22.399], [5.317, 0.678, 23.926], [0.069, 0.991, 22.1], [5.316, 3.485, 23.864], [1.889, 7.612, 20.287], [8.82, 2.11, 22.394], [5.185, 1.032, 18.501], [3.526, 2.279, 18.307], [1.817, 0.678, 23.922], [3.643, 3.719, 19.73], [8.754, 7.633, 20.236], [5.32, 8.738, 23.873], [5.32, 7.362, 22.403], [1.986, 5.54, 16.515], [1.721, 10.165, 20.144], [3.57, 10.026, 23.498], [8.997, 7.396, 16.682], [0.071, 10.028, 23.496], [6.225, 10.038, 17.493], [3.568, 0.992, 22.106], [8.819, 5.925, 23.924], [5.314, 5.924, 23.926], [7.073, 8.77, 21.921], [1.822, 1.03, 18.666], [0.069, 6.244, 22.104], [7.162, 3.602, 19.73], [5.288, 7.627, 20.3], [1.817, 5.924, 23.92], [3.568, 6.245, 22.104], [1.815, 3.485, 23.859], [7.068, 6.246, 22.111], [0.243, 10.287, 17.974], [3.562, 3.514, 21.909], [0.066, 4.774, 23.489], [5.334, 10.174, 20.008], [0.068, 8.765, 21.918], [1.99, 3.042, 15.386], [10.484, 3.728, 19.804], [3.565, 4.774, 23.49], [5.318, 2.11, 22.397], [8.86, 2.458, 20.224], [5.243, 6.688, 16.514], [7.07, 10.028, 23.502], [5.365, 2.308, 20.203], [1.818, 2.11, 22.39], [7.034, 9.039, 19.82], [1.822, 8.736, 23.868], [8.818, 3.486, 23.863], [0.064, 3.516, 21.906], [1.794, 6.511, 18.516], [5.36, 6.327, 18.671], [10.387, 9.211, 19.861], [10.46, 5.194, 18.101], [7.067, 3.519, 21.911], [7.069, 0.995, 22.113], [8.82, 8.737, 23.876], [6.654, 2.502, 17.929], [4.074, 9.161, 15.467], [7.067, 4.775, 23.495], [8.767, 6.484, 18.467], [3.52, 8.966, 19.835], [5.433, 4.835, 20.046], [8.824, 0.679, 23.924], [10.288, 8.846, 16.549], [1.806, 2.355, 20.289], [3.453, 10.322, 18.259], [1.69, 8.209, 16.528], [0.606, 2.647, 18.113], [3.578, 8.768, 21.916], [0.102, 7.716, 18.505], [8.82, 7.364, 22.404], [0.742, 3.976, 16.641], [1.902, 4.892, 19.74], [5.034, 3.664, 15.622], [3.6, 7.486, 18.427], [8.516, 7.051, 13.408], [3.981, 4.92, 18.003], [10.093, 1.858, 13.915], [2.043, 8.095, 14.022], [7.355, 5.376, 15.137], [6.96, 7.628, 18.333], [5.222, 2.473, 13.678], [1.495, 1.548, 14.246], [5.833, 8.586, 16.205], [7.17, 0.346, 11.295], [9.513, 9.148, 10.28], [6.941, 3.786, 16.312], [8.644, 10.141, 19.737], [3.641, 5.913, 14.056], [8.779, 4.925, 19.92], [3.898, 5.25, 15.911], [7.148, 5.03, 17.983]]}, "structure_after_r2SCAN": {"cell_angstrom": [10.5, 10.5, 29.0], "elements": "O O O O O Si O Si O O O O Si O Si O Si O Si O O O O Si O Si Si Si O Si O O O Si O Si Si O Si Si O O Si O O Si O Si O O O O O O O Si Si O O O O Si O O O O O O Si O O Si O Hf O O O O Hf Hf O O Hf O O Hf O O Hf O Hf O O O O O Hf O Hf O O O O O O O Hf O O O Hf Hf Hf O O Hf O Hf Hf O O O Hf Hf Hf O O O O O O Hf Hf Hf O O Hf O O O O O O Hf Sn O O O O O O O O O Ag Sn Sn Sn Ag Sn O O O Sn O", "tags": "000101110101011001100000000101101110000000101101110011000101111110111101122221211211221121212222121122221221211221121212221111222112111211111212111111111111111111111", "positions_angstrom": [[1.98, 3.914, 7.834], [7.871, 2.614, 7.951], [5.545, 5.747, 6.455], [5.182, 8.11, 10.212], [4.013, 0.08, 5.875], [2.484, 2.215, 11.256], [3.346, 5.146, 10.19], [1.944, 5.117, 10.995], [9.98, 6.447, 5.074], [7.589, 2.72, 14.645], [4.756, 4.007, 8.223], [5.272, 10.352, 11.661], [0.583, 4.335, 8.563], [7.212, 9.682, 9.615], [4.37, 9.076, 11.22], [0.914, 9.46, 8.813], [7.845, 2.907, 6.336], [1.755, 3.62, 11.641], [2.125, 10.473, 9.434], [8.814, 4.104, 5.815], [8.344, 1.584, 5.501], [6.611, 7.559, 8.132], [1.002, 4.284, 5.42], [5.262, 9.753, 6.491], [1.362, 9.98, 6.299], [8.335, 0.04, 6.023], [10.143, 5.045, 5.914], [2.548, 9.028, 15.245], [5.351, 8.254, 5.868], [8.15, 5.644, 13.599], [6.937, 8.93, 14.484], [2.798, 0.661, 8.127], [8.31, 3.803, 10.292], [8.358, 8.77, 13.727], [2.774, 1.516, 12.707], [9.176, 7.733, 5.712], [5.084, 4.227, 6.654], [10.095, 8.07, 7.009], [2.203, 3.553, 6.245], [0.196, 9.522, 7.364], [6.27, 3.27, 6.086], [4.989, 9.603, 8.078], [9.134, 3.147, 14.39], [9.394, 0.018, 7.278], [8.701, 1.231, 10.161], [4.401, 3.994, 9.784], [2.123, 1.965, 5.94], [2.91, 7.072, 13.1], [8.271, 9.65, 12.307], [9.391, 4.538, 13.551], [6.756, 10.362, 6.362], [8.835, 9.25, 5.094], [3.95, 8.071, 12.381], [9.455, 3.61, 15.939], [10.26, 2.956, 8.736], [2.582, 0.539, 6.528], [6.294, 7.138, 6.585], [3.044, 9.581, 10.388], [7.734, 7.048, 5.904], [5.759, 4.304, 10.531], [6.779, 2.313, 11.894], [7.064, 3.846, 11.328], [7.206, 5.018, 12.419], [1.9, 6.332, 12.039], [1.563, 1.183, 10.375], [10.331, 5.324, 7.516], [3.798, 2.572, 10.363], [0.767, 5.221, 9.893], [8.78, 2.594, 9.306], [1.68, 10.446, 15.171], [3.7, 4.014, 5.837], [6.036, 8.761, 9.028], [9.602, 9.37, 14.574], [1.85, 7.59, 22.252], [5.347, 0.907, 23.779], [0.099, 1.22, 21.953], [5.346, 3.714, 23.717], [1.898, 7.85, 20.119], [8.85, 2.34, 22.247], [5.207, 1.263, 18.315], [3.544, 2.515, 18.148], [1.847, 0.907, 23.774], [3.659, 3.933, 19.595], [8.74, 7.84, 20.068], [5.351, 8.967, 23.725], [5.351, 7.591, 22.256], [2.019, 5.674, 16.352], [1.76, 10.397, 20.009], [3.6, 10.256, 23.351], [9.014, 7.641, 16.525], [0.101, 10.258, 23.349], [6.191, 10.385, 17.183], [3.599, 1.222, 21.959], [8.85, 6.155, 23.777], [5.345, 6.154, 23.779], [7.104, 8.999, 21.774], [1.853, 1.262, 18.535], [0.099, 6.474, 21.957], [7.183, 3.837, 19.601], [5.35, 7.849, 20.155], [1.848, 6.154, 23.772], [3.599, 6.474, 21.957], [1.846, 3.714, 23.712], [7.099, 6.475, 21.964], [0.297, 10.492, 17.829], [3.593, 3.744, 21.762], [0.097, 5.003, 23.341], [5.388, 10.391, 19.803], [0.099, 8.994, 21.771], [1.982, 3.089, 15.341], [10.494, 3.968, 19.669], [3.595, 5.004, 23.343], [5.348, 2.34, 22.25], [8.886, 2.692, 20.081], [5.262, 6.859, 16.372], [7.101, 10.257, 23.355], [5.389, 2.532, 20.049], [1.848, 2.339, 22.243], [7.087, 9.264, 19.708], [1.853, 8.965, 23.72], [8.848, 3.716, 23.716], [0.094, 3.745, 21.758], [1.819, 6.751, 18.343], [5.388, 6.547, 18.534], [10.443, 9.421, 19.716], [10.462, 5.421, 17.921], [7.097, 3.748, 21.764], [7.1, 1.225, 21.965], [8.851, 8.966, 23.729], [6.707, 2.742, 17.805], [4.11, 9.256, 15.338], [7.098, 5.005, 23.348], [8.782, 6.714, 18.29], [3.558, 9.2, 19.688], [5.46, 5.067, 19.912], [8.854, 0.908, 23.776], [10.356, 9.054, 16.409], [1.856, 2.587, 20.147], [3.469, 10.547, 18.116], [1.743, 8.322, 16.481], [0.608, 2.86, 18.0], [3.608, 8.998, 21.769], [0.106, 7.928, 18.361], [8.851, 7.593, 22.257], [0.75, 4.156, 16.513], [1.917, 5.121, 19.563], [5.095, 3.82, 15.532], [3.642, 7.711, 18.3], [8.582, 7.183, 13.286], [4.001, 5.146, 17.884], [10.098, 1.976, 13.809], [2.045, 8.105, 13.996], [7.432, 5.548, 15.032], [6.93, 7.946, 18.099], [5.258, 2.597, 13.627], [1.479, 1.621, 14.187], [5.896, 8.758, 16.113], [7.154, 0.416, 11.231], [9.576, 9.263, 10.362], [7.003, 3.971, 16.19], [8.697, 10.354, 19.603], [3.671, 5.928, 13.931], [8.808, 5.16, 19.77], [3.949, 5.396, 15.812], [7.17, 5.276, 17.848]]}, "run_times": ["melt and quench of 2 cells with the learned potential PET-MAD, 64 runs (165 atoms): 2,189 to 5,012 s each on 4 vCPUs (AMD EPYC, Intel Xeon).", "r²SCAN relaxation, 127 runs (165 atoms): 136 to 1,533 s each on 16 vCPUs (AMD EPYC, Intel Xeon).", "HSE06 single point, 4 runs (165 atoms): 758 to 1,166 s each on 16 vCPUs (Intel Xeon)."]}